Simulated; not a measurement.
{"formula": "SrCaMg2F8", "space_group": "I-4", "property": "point defect", "of": {"defect": "F vacancy", "site_is_one_of": [["F", "8g", 0.165, 0.252, 0.4089], ["F", "8g", 0.1827, 0.749, 0.8346]]}, "method": {"name": "DD-RSH-CAM supercell at one k-point, with the atoms held where r²SCAN left them after a search in PBEsol, and corrected for its size", "program": "VASP 6.6.1, with our DFT code for the band gap and the permittivities, and pydefect 0.10.1 for the correction", "known_error": "Seven anion vacancies' levels were 0.2 eV from measured ones on average."}, "notes": ["Charges from +1 to −1 were calculated, in a supercell of 60 atoms whose images lie 10.1 Å apart. There, at one mean-value k-point, away from Γ, VASP relaxed six defect structures with PBEsol, and then, with r²SCAN, the best at each charge that the defect held. A relaxation stops, often at its first step in the second functional, once it is predicted to gain under 4 meV more in the first or 8 meV in the second, and that gain is counted. One that runs out of steps may have up to 50 meV left. The size correction (after Kumagai and Oba) uses a static permittivity of 10.6 to 13.9 by axis.", "The remaining notes are on the crystal's structure and ground state.", "The gap of a halide in r²SCAN is typically 25 to 35% too narrow, by our tests."], "caution": "Some of these results are doubtful; see the notes after them.", "structure": {"cell": {"a": 5.33, "c": 11.206}, "sites": [["Sr", "2a", 0, 0, 0], ["Ca", "2c", 0, 0.5, 0.25], ["Mg", "2b", 0, 0, 0.5], ["Mg", "2d", 0, 0.5, 0.75], ["F", "8g", 0.165, 0.252, 0.4089], ["F", "8g", 0.1827, 0.749, 0.8346]], "relaxed_in": "r²SCAN", "starting_structure": "a calculated one from the Alexandria database"}, "values": {"host_band_gap_eV": 13.47, "stable_charges": [1, 0, -1], "transition_levels": [{"charges": "+1/0", "above_valence_band_eV": 10.76, "below_conduction_band_eV": 2.71}, {"charges": "0/-1", "above_valence_band_eV": 10.8, "below_conduction_band_eV": 2.68}]}, "ground_state": {"method": "r²SCAN", "program": "our DFT code", "energy_above_hull_meV_per_atom": 67, "magnetic_order": "none"}, "notes_on_the_results": {"notes": ["From another starting structure this defect rearranged the whole cell, so a lower form exists, its energies are upper limits, and its levels may be wrong.", "VASP then ran DD-RSH-CAM on three of the defect's structures and on the perfect cell, with the atoms held. Those are the states that were stable in r²SCAN or might become so, and the hybrid hasn't tested any other charge. The valence-band top is the perfect cell's highest level, moved by r²SCAN's step from its k-point to the true top, and the gap of 13.5 eV is DD-RSH-CAM's by our DFT code. DD-RSH-CAM's share of exact exchange falls from 100% at short range to 48% at long range, which is the inverse of the crystal's electronic permittivity, and is half way between at 0.3 Å.", "As the Fermi level rises through the gap, the defect's charge goes from +1 to 0, then −1. (+1/0) lies 10.76 eV above the valence-band top and 2.71 eV below the conduction-band bottom. (0/−1) lies 10.80 eV above the valence-band top and 2.68 eV below the conduction-band bottom.", "Counting from the valence-band top, the study from r²SCAN's energies, in HSE06's gap of 9.2 eV, has (+1/0) at 7.61 eV; (0/−1) at 7.62 eV. That puts (+1/0) 1.54 eV and (0/−1) 1.53 eV below HSE06's conduction-band bottom.", "At a charge of +1, its nearest Mg (at first 1.90 Å away) moves about 0.65 Å outwards. At a charge of 0, with one unpaired electron and 41% of the atoms' spin on one Mg, its nearest Mg (at first 1.90 Å away) moves about 0.1 Å inwards. At a charge of −1, its nearest Mg (at first 1.90 Å away) moves about 0.2 Å inwards.", "It didn't settle on every site, so a lower one may have been missed.", "The charge 0 is stable by only 0.02 eV, which is within this method's error, so it may not be stable at all. In our tests on seven alkali halides, DD-RSH-CAM's gap was within 0.45 eV of the measured one in five, and 0.8 and 1.3 eV too wide in the two fluorides. So this gap may be too wide, and levels may lie nearer one edge or both than is given."]}, "run_times": {"this_property": ["Our DFT code, r²SCAN DFPT permittivity and Born charges with their ground state (12 atoms, 75 k-points, further k-points of its own for the field's response): 10 s on 16 vCPUs (AMD EPYC).", "Our DFT code, RPA@r²SCAN dielectric matrix at one q-point with its ground state (12 atoms, 4 k-points, 664 empty bands, 150 eV screening cutoff): 6 s on 16 vCPUs (AMD EPYC).", "Our DFT code, DD-RSH-CAM single point (12 atoms, 32 k-points): 19 s on 16 vCPUs (Intel Xeon).", "Our DFT code, DD-RSH-CAM's screened stand-in single point with band energies (12 atoms, 32 k-points, bands at 1 k-point): 47 s on 16 vCPUs (Intel Xeon).", "Our DFT code, r²SCAN single point (12 atoms, 75 k-points): 9 s on 4 vCPUs (Intel Xeon).", "Our DFT code, HSE06 single point with band energies (12 atoms, 32 k-points, bands at 1 k-point): 19 s on 16 vCPUs (AMD EPYC).", "Our DFT code, r²SCAN single point with band energies (12 atoms, 128 k-points, bands at 4 k-points): 15 s on 4 vCPUs (Intel Xeon).", "Our DFT code, r²SCAN DFPT Γ-point phonons, permittivity and Born charges with their ground state (12 atoms, 75 k-points, further k-points of its own for the field's response): 37 s on 16 vCPUs (Intel Xeon).", "pydefect, finite-size charge corrections, 7 runs: 1 to 3 s each on 4 vCPUs (AMD EPYC), summing to 14 s.", "Its runs, timed or not, include those on the perfect crystal, and the semilocal search for the defect's structures."]}}